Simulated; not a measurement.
{"formula": "Rb2BiF7", "space_group": "C2/c", "property": "spin–orbit splittings at the band edges", "method": {"name": "r²SCAN with spin–orbit coupling", "program": "dft", "known_error": "In our tests on 11 semiconductors with no atom heavier than tellurium, r²SCAN's split-off energies were typically 5% under the measured ones (in Carrier and Wei, arXiv:cond-mat/0403409), while its gaps are usually too narrow, and its spin splittings have had only one test against measurement (Sakano et al., arXiv:1205.3005)."}, "notes": ["The bands, and so the gap, were made self-consistent with spin–orbit coupling, with no atom moved.", "The crystal has an inversion, which with time reversal keeps every level twofold, so no band's spins are split.", "Coordinates of k are in the reciprocal axes of the conventional cell.", "The remaining notes are on the crystal's structure and ground state.", "The gap of a halide in r²SCAN is typically 25 to 35% too narrow, by our tests."], "structure": {"cell": {"a": 13.562, "b": 6.919, "c": 8.72, "beta": 125.81}, "sites": [["Rb", "8f", 0.1715, 0.0079, 0.1166], ["Bi", "4e", 0, 0.4424, 0.25], ["F", "4e", 0, 0.1355, 0.25], ["F", "8f", 0.076, 0.3647, 0.1127], ["F", "8f", 0.1074, 0.3187, 0.7992], ["F", "8f", 0.1649, 0.3745, 0.4966]], "relaxed_in": "r²SCAN", "starting_structure": "a guess, made by putting other elements into another crystal's structure, and relaxing or resizing it with learned potentials"}, "values": {"r²SCAN_gap_without_the_coupling_eV": 2.9, "r²SCAN_gap_with_the_coupling_eV": 2.94, "valence_top_at": "near k = (0.02, 0.65, 0)", "conduction_bottom_at": "Γ", "valence_spin_splitting_meV": 0, "valence_spin_splitting_coefficient_α_eV_Å": 0, "conduction_spin_splitting_meV": 0, "conduction_spin_splitting_coefficient_α_eV_Å": 0}, "ground_state": {"method": "r²SCAN", "program": "dft", "energy_above_hull_meV_per_atom": 0, "magnetic_order": "none"}, "notes_on_the_results": {"notes": ["Without the coupling, neither edge is a threefold level that lies clear of the other bands, so no split-off energy is given."]}, "run_times": {"this_property": ["r²SCAN+SOC single point with band energies (20 atoms, 30 k-points, with a search for the band edges over many further k-points): 14 s on 16 vCPUs (Intel Xeon)."]}}